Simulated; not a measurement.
{"formula": "ScMgRhIn3", "space_group": "Pmma", "property": "electric field gradients and quadrupole couplings", "method": {"name": "r²SCAN", "program": "dft", "known_error": "In our tests on 74 crystals, 83 quadrupole couplings of various elements lay typically 10% from the measured ones, and within 25% four times in five, though small ones can be far off."}, "notes": ["The gradients are for atoms at rest. Vzz is the tensor's principal value of largest size. A coupling is the size of eQVzz/h, for the isotope's tabulated quadrupole moment Q (Stone, IAEA, INDC(NDS)-0833, 2021). A site's number counts its element's sites in the structure's order.", "Spin–orbit coupling is left out, which can move the gradients at and beside In. In our tests it moved some heavy elements' by next to nothing, and Bi's in Bi₂Se₃ by over half."], "caution": "Some of these results are doubtful; see the notes after them.", "values": {"sites": {"Sc": {"Vzz_1e21_V_per_m2": -3.1, "asymmetry": 0.65, "isotope": "45Sc", "quadrupole_coupling_size_MHz": 16.5, "highest_NQR_line_MHz": 3.37}, "Mg": {"Vzz_1e21_V_per_m2": -3.1, "asymmetry": 0.09, "isotope": "25Mg", "quadrupole_coupling_size_MHz": 14.9, "highest_NQR_line_MHz": 4.47}, "Rh": {"Vzz_1e21_V_per_m2": -4.05, "asymmetry": 0.88}, "In1": {"Vzz_1e21_V_per_m2": 4.45, "asymmetry": 0.62, "Vzz_axis": "along a", "isotope": "115In", "quadrupole_coupling_size_MHz": 83.1, "highest_NQR_line_MHz": 13.4}, "In2": {"Vzz_1e21_V_per_m2": 4.99, "asymmetry": 0.14, "Vzz_axis": "at 79° to its shortest bond (to Rh)", "isotope": "115In", "quadrupole_coupling_size_MHz": 93.1, "highest_NQR_line_MHz": 15.5}}}, "structure": {"cell": {"a": 8.697, "b": 3.881, "c": 7.338}, "sites": [["Sc", "2e", 0.25, 0, 0.4171], ["Mg", "2a", 0, 0, 0], ["Rh", "2e", 0.25, 0, 0.7978], ["In", "2f", 0.25, 0.5, 0.0771], ["In", "4j", 0.0499, 0.5, 0.6855]], "relaxed_in": "r²SCAN", "starting_structure": "a calculated one, made by putting other elements into a structure from the Materials Project or the Crystallography Open Database and relaxing it with the learned potential PET-OMat"}, "ground_state": {"method": "r²SCAN", "program": "dft", "energy_above_hull_meV_per_atom": 29, "magnetic_order": "none"}, "notes_on_the_results": {"notes": ["By Löwdin's projections, In1's p orbital along the axis of Vzz holds 0.85 electrons, and the two across it 0.88 each on average; In2's p orbital along the axis of Vzz holds 0.81 electrons, and the two across it 0.83 each on average. These counts move charge from anions to cations, so they compare only between sites with like neighbours, and to about 0.03 electron. In our tests an imbalance of under 0.2 electron followed the gradient poorly.", "At Sc, Mg and Rh, a coarser mesh of k-points may change the gradient by up to a quarter, or by 0.04 × 10²¹ V/m² where it is small.", "Where the asymmetry is near 1, Vzz's sign and axis say little."]}, "run_times": {"this_property": ["r²SCAN single point with electric field gradients, 2 runs (12 atoms): 8 s (360 k-points) and 19 s (756 k-points) on 16 vCPUs.", "r²SCAN single point (12 atoms, 360 k-points): 12 s on 16 vCPUs (AMD EPYC).", "Together these used 10 vCPU-minutes."]}}